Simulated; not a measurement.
{"formula": "Ti2GeN", "space_group": "R-3m", "property": "orbital make-up of the electronic states", "method": {"name": "r²SCAN, with Löwdin's projections of the states", "program": "our DFT code", "known_error": "In our tests on 61 crystals, our DFT code and VASP agreed within 0.05 eV on a centre and 1 point on a share nine times in ten, but another choice of orbitals often changes a share by 10 to 60% of itself, and typically moves a centre by 0.1 eV, or by 0.3 for an early metal's d and 0.7 for a metal's p."}, "notes": ["Our DFT code projects the states on free atoms' orbitals, made orthogonal by Löwdin's method, and our own script averages over energy, so counts and shares are approximate.", "A shell's centre is the mean energy of the middle 80% of its filled states, over all its element's atoms, and its marks are the means around their 10% and 90% points. Its count includes its share of the bonds, so a formally empty shell has one too.", "What a shell has below the lowest energy that is counted, as in the 2s bands of N, O and F, is left out, so its count can be short.", "Energies are from the Fermi level, and states are counted down to −12 eV, or −17 for Ge 4s. A shell may have gaps between its marks, so its centre is a mean and needn't be a level. Weight in a distant band can pull a mark far out, and the centre too.", "Densities of states are of both spins, and are converged to about 5%, except beside narrow peaks and in dips. Those at the Fermi level are averaged over about 0.1 eV, so beside a steep edge they take in its tail.", "The rest of the states lies in shells that aren't named, such as most elements' outer s, or in no orbital, as between the atoms. Most metals' empty p shells aren't projected on, so their neighbours' counts and shares take in part of that weight."], "values": {"filled_shells": {"Ti 3d": {"electrons_per_atom": 2.8, "centre_eV": -2.88, "lower_mark_eV": -6.5, "upper_mark_eV": -0.3}, "Ge 4s": {"electrons_per_atom": 1.5, "centre_eV": -9.07, "lower_mark_eV": -11.7, "upper_mark_eV": -4.8}, "Ge 4p": {"electrons_per_atom": 2.9, "centre_eV": -3.66, "lower_mark_eV": -8.0, "upper_mark_eV": -1.4}, "N 2p": {"electrons_per_atom": 4.1, "centre_eV": -5.82, "lower_mark_eV": -6.9, "upper_mark_eV": -4.7}}, "states_at_the_fermi_level_per_eV_per_atom": 0.55, "mean_states_per_eV_per_atom_in_ranges_from_the_fermi_level": {"−1.5 to 0 eV": 0.38, "−0.3 to 0 eV": 0.56, "0 to 0.3 eV": 0.72, "0 to 1.5 eV": 0.79}, "shares_at_the_fermi_level_percent": {"Ti 3d": 82, "Ge 4p": 11, "N 2p": 2, "Ge 4s": 2, "the rest": 4}, "states_at_the_fermi_level_per_eV_per_atom_of_its_element": {"Ti 3d": 0.9, "Ge 4s": 0.034, "Ge 4p": 0.24, "N 2p": 0.05}}, "structure": {"cell": {"a": 3.032, "c": 19.506}, "sites": [["Ti", "6c", 0, 0, 0.2246], ["Ge", "3a", 0, 0, 0], ["N", "3b", 0, 0, 0.5]], "relaxed_in": "r²SCAN", "starting_structure": "a calculated one from the Alexandria database"}, "ground_state": {"method": "r²SCAN", "program": "our DFT code", "energy_above_hull_meV_per_atom": 107, "magnetic_order": "none"}, "notes_on_the_results": {"notes": ["Within 1.5 eV of the Fermi level the density of states, per eV and atom and averaged over about 0.1 eV, is highest (1.06) at +0.90 eV. It stays above half of that from −0.47 to +1.23 eV. Within 1.5 eV of the Fermi level it is lowest (0.21) at −1.05 eV.", "The remaining notes are on the crystal's structure and ground state.", "Another structure of this formula, one from OQMD in space group P6_3/mmc, lies 83 meV per atom below the crystal."]}, "run_times": {"this_property": ["Our DFT code, r²SCAN single point with density of states (4 atoms, 14×14×14 k-mesh, 25×25×25 k-mesh for the density of states): 14 s on 16 vCPUs (AMD EPYC)."]}}